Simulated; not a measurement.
{"formula": "KYGe2Br8", "space_group": "P-1", "property": "band gap", "method": {"name": "HSE06, without phonons or spin–orbit coupling, but for the values that name the coupling", "program": "dft", "known_error": "In our tests on 31 oxides and halides of Zn, Cd, Ga, In, Ge, Sn or Sb, HSE06's gap was nearly always narrower than the measured one, by 0.55 eV on average."}, "notes": ["Coordinates of k are in the reciprocal axes of the conventional cell."], "values": {"band_gap_eV": 3.8, "gap_type": "direct", "valence_top_at": "zone-boundary point k = (0.5, 0, 0.5)", "conduction_bottom_at": "zone-boundary point k = (0.5, 0, 0.5)", "least_direct_gap_eV": 3.8, "band_gap_with_spin_orbit_eV": 3.77}, "structure": {"cell": {"a": 6.388, "b": 7.042, "c": 8.97, "alpha": 85.52, "beta": 88.44, "gamma": 87.97}, "sites": [["K", "1a", 0, 0, 0], ["Y", "1b", 0, 0, 0.5], ["Ge", "2i", 0.4784, 0.4677, 0.2517], ["Br", "2i", 0.2423, 0.8318, 0.2847], ["Br", "2i", 0.2404, 0.334, 0.4731], ["Br", "2i", 0.2727, 0.8594, 0.7261], ["Br", "2i", 0.2583, 0.3735, 0.0509]], "relaxed_in": "r²SCAN+rVV10", "starting_structure": "a calculated one from the Alexandria database"}, "ground_state": {"method": "r²SCAN+rVV10", "program": "dft", "energy_above_hull_meV_per_atom": 57, "band_gap_eV": 3.23, "magnetic_order": "none"}, "notes_on_the_results": {"notes": ["The conduction bands are as low at the zone-boundary point k = (0, 0.5, 0), to within 0.01 eV.", "The gap with spin–orbit coupling is HSE06's, less the 0.03 eV that the coupling takes from the gap in r²SCAN on this structure."]}, "run_times": {"this_property": ["HSE06 single point with band energies (12 atoms, 18 k-points, bands at 7 k-points): 15 s on 16 vCPUs (Intel Xeon).", "r²SCAN single point (12 atoms, 24 k-points): 11 s on 4 vCPUs (Intel Xeon).", "r²SCAN single point (12 atoms, 96 k-points): 9 s on 16 vCPUs (Intel Xeon).", "r²SCAN single point with band energies, 2 runs (12 atoms, 24 k-points): 29 s (bands at 114 k-points) and 33 s (bands at 69 k-points) on 16 vCPUs (Intel Xeon).", "r²SCAN single point with band energies, 2 runs (12 atoms, 24 k-points, bands at 15 k-points): 14 to 16 s each on 4 vCPUs (Intel Xeon).", "r²SCAN+SOC single point with band energies (12 atoms, 24 k-points, with a search for the band edges over many further k-points): 17 s on 16 vCPUs (Intel Xeon).", "Together these used 30 vCPU-minutes.", "Of these, the runs added for a study of the band edges with spin–orbit coupling (methods run: r²SCAN, r²SCAN+SOC) used 26 vCPU-minutes.", "A calculation may also rest on runs that weren't added for it."]}}